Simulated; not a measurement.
{"formula": "C20H22Br2N2O2", "space_group": "P-1", "property": "electric field gradients and quadrupole couplings", "method": {"name": "r²SCAN+rVV10", "program": "dft", "known_error": "In our tests on 74 crystals, 83 quadrupole couplings of various elements lay typically 10% from the measured ones, and within 25% four times in five, though small ones can be far off."}, "notes": ["The gradients are for atoms at rest. Vzz is the tensor's principal value of largest size. A coupling is the size of eQVzz/h, for the isotope's tabulated quadrupole moment Q (Stone, IAEA, INDC(NDS)-0833, 2021). A site's number counts its element's sites in the structure's order.", "Our tests had no ²H, and no ¹⁴N in a molecule. Where water or a CH₃, NH₃ or NH₄ group turns, a measured coupling is an average, and can be far smaller.", "The remaining notes are on the crystal's structure and ground state.", "In a crystal of molecules, the gap in r²SCAN+rVV10 was typically 35 to 45% narrower than by G₀W₀ in our tests."], "caution": "Some of these results are doubtful; see the notes after them.", "structure": {"cell": {"a": 7.362, "b": 8.013, "c": 9.119, "alpha": 109.45, "beta": 106.61, "gamma": 99.13}, "sites": [["C", "2i", 0.0676, 0.0251, 0.4562], ["C", "2i", 0.0949, 0.1778, 0.8401], ["C", "2i", 0.1089, 0.869, 0.7477], ["C", "2i", 0.1958, 0.2102, 1.0018], ["C", "2i", 0.2156, 0.8937, 0.9109], ["C", "2i", 0.2587, 0.0686, 0.0433], ["C", "2i", 0.2785, 0.7482, 0.9447], ["C", "2i", 0.3616, 0.0925, 0.2083], ["C", "2i", 0.3796, 0.7761, 0.1065], ["C", "2i", 0.4196, 0.9481, 0.238], ["H", "2i", 0.0394, 0.2786, 0.7993], ["H", "2i", 0.0688, 0.7384, 0.6423], ["H", "2i", 0.1553, 0.1694, 0.5218], ["H", "2i", 0.165, 0.9356, 0.4476], ["H", "2i", 0.2243, 0.3445, 0.0993], ["H", "2i", 0.2487, 0.6178, 0.8423], ["H", "2i", 0.3185, 0.4808, 0.589], ["H", "2i", 0.3965, 0.2253, 0.3098], ["H", "2i", 0.4314, 0.6671, 0.1344], ["H", "2i", 0.4996, 0.9669, 0.365], ["H", "2i", 0.5003, 0.4147, 0.6448], ["O", "2i", 0.3776, 0.4244, 0.6637], ["N", "2i", 0.051, 0.0065, 0.7157], ["Br", "2i", 0.2005, 0.5918, 0.387]], "relaxed_in": "r²SCAN+rVV10", "starting_structure": "a measured one from the Crystallography Open Database"}, "values": {"sites": {"C1": {"Vzz_1e21_V_per_m2": 4.05, "asymmetry": 0.54}, "C2": {"Vzz_1e21_V_per_m2": -3.43, "asymmetry": 0.16}, "C3": {"Vzz_1e21_V_per_m2": -3.61, "asymmetry": 0.9}, "C4": {"Vzz_1e21_V_per_m2": 3.29, "asymmetry": 0.2}, "C5": {"Vzz_1e21_V_per_m2": 2.6, "asymmetry": 0.29}, "C6": {"Vzz_1e21_V_per_m2": 3.35, "asymmetry": 0.14}, "C7": {"Vzz_1e21_V_per_m2": 3.46, "asymmetry": 0.32}, "C8": {"Vzz_1e21_V_per_m2": 2.94, "asymmetry": 0.25}, "C9": {"Vzz_1e21_V_per_m2": 3.4, "asymmetry": 0.17}, "C10": {"Vzz_1e21_V_per_m2": 3.64, "asymmetry": 0.12}, "H1": {"Vzz_1e21_V_per_m2": 2.64, "asymmetry": 0.12, "isotope": "2H", "quadrupole_coupling_size_MHz": 0.183, "highest_NQR_line_MHz": 0.142}, "H2": {"Vzz_1e21_V_per_m2": 2.63, "asymmetry": 0.12, "isotope": "2H", "quadrupole_coupling_size_MHz": 0.182, "highest_NQR_line_MHz": 0.141}, "H3": {"Vzz_1e21_V_per_m2": 2.4, "asymmetry": 0.1, "isotope": "2H", "quadrupole_coupling_size_MHz": 0.166, "highest_NQR_line_MHz": 0.128}, "H4": {"Vzz_1e21_V_per_m2": 2.54, "asymmetry": 0.09, "isotope": "2H", "quadrupole_coupling_size_MHz": 0.175, "highest_NQR_line_MHz": 0.136}, "H5": {"Vzz_1e21_V_per_m2": 2.72, "asymmetry": 0.07, "isotope": "2H", "quadrupole_coupling_size_MHz": 0.188, "highest_NQR_line_MHz": 0.144}, "H6": {"Vzz_1e21_V_per_m2": 2.77, "asymmetry": 0.08, "isotope": "2H", "quadrupole_coupling_size_MHz": 0.192, "highest_NQR_line_MHz": 0.148}, "H7": {"Vzz_1e21_V_per_m2": 3.73, "asymmetry": 0.12, "isotope": "2H", "quadrupole_coupling_size_MHz": 0.258, "highest_NQR_line_MHz": 0.201}, "H8": {"Vzz_1e21_V_per_m2": 2.81, "asymmetry": 0.06, "isotope": "2H", "quadrupole_coupling_size_MHz": 0.194, "highest_NQR_line_MHz": 0.149}, "H9": {"Vzz_1e21_V_per_m2": 2.82, "asymmetry": 0.06, "isotope": "2H", "quadrupole_coupling_size_MHz": 0.195, "highest_NQR_line_MHz": 0.149}, "H10": {"Vzz_1e21_V_per_m2": 2.89, "asymmetry": 0.04, "isotope": "2H", "quadrupole_coupling_size_MHz": 0.2, "highest_NQR_line_MHz": 0.152}, "H11": {"Vzz_1e21_V_per_m2": 3.71, "asymmetry": 0.13, "isotope": "2H", "quadrupole_coupling_size_MHz": 0.256, "highest_NQR_line_MHz": 0.201}, "O": {"Vzz_1e21_V_per_m2": -14.1, "asymmetry": 0.81, "isotope": "17O", "quadrupole_coupling_size_MHz": 8.75, "highest_NQR_line_MHz": 2.39}, "N": {"Vzz_1e21_V_per_m2": -2.42, "asymmetry": 0.18, "isotope": "14N", "quadrupole_coupling_size_MHz": 1.2, "highest_NQR_line_MHz": 0.952}, "Br": {"Vzz_1e21_V_per_m2": -3.75, "asymmetry": 0.25, "Vzz_axis": "at 87° to the line to its nearest atom, an H", "isotope": "79Br", "quadrupole_coupling_size_MHz": 28.0, "highest_NQR_line_MHz": 14.1}}}, "ground_state": {"method": "r²SCAN+rVV10", "program": "dft", "energy_above_hull_meV_per_atom": 168, "magnetic_order": "none"}, "notes_on_the_results": {"notes": ["By Löwdin's projections, Br's p orbital along the axis of Vzz holds 1.93 electrons, and the two across it 1.88 each on average. These counts move charge from anions to cations, so they compare only between sites with like neighbours, and to about 0.03 electron. In our tests an imbalance of under 0.2 electron followed the gradient poorly.", "Where the asymmetry is near 1, Vzz's sign and axis say little."]}, "run_times": {"this_property": ["r²SCAN+rVV10 single point with electric field gradients (48 atoms, 100 k-points): 15 s on 16 vCPUs (AMD EPYC).", "r²SCAN+rVV10 single point (48 atoms, 100 k-points): 44 s on 16 vCPUs (Intel Xeon).", "Together these used 16 vCPU-minutes."]}}